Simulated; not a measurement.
{"formula": "La2Mn3ZnGe4", "space_group": "P-4m2", "property": "magnetic moments under pressure", "method": {"name": "r²SCAN, from cells of slightly less and more volume with the shape and atoms relaxed, at 0 K", "program": "dft", "known_error": "In our tests of r²SCAN on three strongly magnetic metals, the net moment's fall with pressure was within 12% of the measured one in two of them, but three times too small in YFe₂, and in 29 crystals whose d ln m/d ln V was 1 or more, another meta-GGA found no magnetic order in half, and typically differed by a factor of two in the rest."}, "notes": ["The remaining notes are on the crystal's structure and ground state.", "r²SCAN can give a metal moments that are too large, or that the real one lacks, and can choose the wrong order."], "caution": "The crystal's structure or ground state is in some doubt; see the notes after the results.", "structure": {"cell": {"a": 4.228, "c": 11.018}, "sites": [["La", "2g", 0, 0.5, 0.251], ["Mn", "1a", 0, 0, 0], ["Mn", "1b", 0.5, 0.5, 0], ["Mn", "1c", 0.5, 0.5, 0.5], ["Zn", "1d", 0, 0, 0.5], ["Ge", "2g", 0, 0.5, 0.6298], ["Ge", "2g", 0, 0.5, 0.8698]], "relaxed_in": "r²SCAN", "starting_structure": "a calculated one, made by putting other elements into a structure from the Materials Project or the Crystallography Open Database and relaxing it with the learned potential PET-OMat"}, "values": {"log_moment_slope_with_log_volume": 0.52, "hydrostatic_bulk_modulus_GPa": 79.3}, "ground_state": {"method": "r²SCAN", "program": "dft", "energy_above_hull_meV_per_atom": 0, "magnetic_order": "antiferromagnetic"}, "notes_on_the_results": {"notes": ["With 2% less and more volume (steps of 0.02 in ln V), and the shape and atoms relaxed, in the same magnetic order, the pressure changes by +1.66 and −1.52 GPa, which is a bulk modulus of 79.3 GPa. Each 1% of volume changes a by 0.31% and c by 0.39%.", "The integral of the spin density's size, which is 1.31 μB per atom, changes by −1.07% when squeezed and by +1.02% when stretched, so d ln m/d ln V is 0.52.", "The remaining notes are on the crystal's structure and ground state.", "In its magnetic order, a distortion shifts atoms by up to 0.03 Å, which is averaged out in the structure that is given."]}, "run_times": {"this_property": ["r²SCAN relaxation in a fixed cell, 6 runs (20 atoms, 252 k-points, spin-polarised): from 56 s (1 step) to 3.1 min (4 steps) on 16 vCPUs (AMD EPYC), summing to 11 min."]}}